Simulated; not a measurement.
{"formula": "KZn4P3", "space_group": "R-3m", "property": "point defect", "of": {"defect": "Ba on K's site"}, "method": {"name": "HSE06 supercell at one k-point, with the atoms held where r²SCAN left them after a search in PBEsol, and corrected for its size", "program": "VASP 6.6.1, with our DFT code for the band gap and the permittivities, and pydefect 0.10.1 for the correction"}, "notes": ["Charges from +1 to −1 were calculated, in a supercell of 56 atoms whose images lie 10.6 Å apart. There, at one mean-value k-point, away from Γ, VASP relaxed ten defect structures with PBEsol, and then, with r²SCAN, the best at each charge that the defect held. A relaxation stops, often at its first step in the second functional, once it is predicted to gain under 4 meV more in the first or 8 meV in the second, and that gain is counted. One that runs out of steps may have up to 50 meV left. The size correction (after Kumagai and Oba) uses a static permittivity of 18 to 29 by axis.", "Only the nearest neighbours are listed, so longer bonds may be left out.", "A shallow level's depth isn't the hybrid's own, since the model takes its mass and permittivity from the study in r²SCAN."], "caution": "Some of these results are doubtful; see the notes after them.", "values": {"host_band_gap_eV": 1.2, "stable_charges": [1, 0], "further_charges_may_be_stable": true, "transition_levels": [{"charges": "+1/0", "above_valence_band_eV": 1.2, "below_conduction_band_eV": 0.0, "kind": "shallow donor"}]}, "structure": {"cell": {"a": 4.015, "c": 34.23}, "sites": [["K", "3a", 0, 0, 0], ["Zn", "6c", 0, 0, 0.1964], ["Zn", "6c", 0, 0, 0.4134], ["P", "3b", 0, 0, 0.5], ["P", "6c", 0, 0, 0.265]], "relaxed_in": "r²SCAN", "starting_structure": "a measured one from the Crystallography Open Database"}, "ground_state": {"method": "r²SCAN", "program": "our DFT code", "energy_above_hull_meV_per_atom": 0, "magnetic_order": "none"}, "notes_on_the_results": {"notes": ["VASP then ran HSE06 on two of the defect's structures and on the perfect cell, with the atoms held. Those are the states that were stable in r²SCAN or might become so, and the hybrid hasn't tested any other charge. The valence-band top is the perfect cell's highest level, moved by r²SCAN's step from its k-point to the true top, and the gap of 1.2 eV is HSE06's by our DFT code.", "As the Fermi level rises through the gap, the defect's charge goes from +1 to 0. (+1/0) is shallow: no deeper state of its electron was found, and a hydrogen-like model with a calculated band mass of 0.34 free-electron masses binds it by under 0.01 eV. No negative state was found to be stable in the gap.", "Counting from the valence-band top, the study from r²SCAN's energies, in the same gap, has (+1/0) shallow, under 0.01 eV from the conduction-band bottom by a hydrogen-like model.", "At a charge of +1, it has 6 P at 3.26 to 3.30 Å, 6 Zn at 3.61 to 3.64 Å and 6 K at 4.09 Å, where K had 6 P at 3.29 Å, 6 Zn at 3.59 Å and 6 K at 4.02 Å.", "In HSE06 some of the charge is in a band at a charge of 0, so that state is left out.", "At a charge of −1 the extra electrons spread widely from each of the search's usual starting structures that settled in PBEsol, whose conduction band lies too low. So four distorted starting structures were relaxed again at a k-point where that band lies 0.28 eV higher. None gave a settled structure with those electrons localised in the gap. A DX centre isn't ruled out.", "These further numbers aren't settled. A state at a charge of 0 isn't counted, since some of the charge is in a band. If it is counted, then by HSE06's own states, at +1 and 0, (+1/0) lies 0.18 eV below the conduction-band bottom. The energy of so spread an electron depends on the cell. At its one k-point, the perfect crystal's lowest empty level lies 0.12 eV above the conduction-band bottom, and the electron gains up to 0.12 eV by exchange with itself.", "The remaining notes are on the crystal's structure and ground state.", "Learned potentials relaxed some other structures of this formula and put them higher, and DFT didn't calculate them, so one may still be lower.", "At its size, the gap in r²SCAN is typically 20 to 40% too narrow, by our tests, and can be under half the real one."], "on_the_method": {"known_error": "Twenty donors' levels were 0.13 eV from measured ones on average, but the eight deeper than 0.1 eV were 0.3 off and the worst 1.2."}}, "run_times": {"this_property": ["Our DFT code, r²SCAN single point (8 atoms, 100 k-points): 7 s on 4 vCPUs (Intel Xeon).", "Our DFT code, HSE06 single point with band energies (8 atoms, 98 k-points, bands at 1 k-point): 18 s on 16 vCPUs (AMD EPYC).", "Our DFT code, r²SCAN single point with band energies (8 atoms, 98 k-points, bands at 4 k-points): 7 s on 4 vCPUs (Intel Xeon).", "Our DFT code, r²SCAN DFPT Γ-point phonons, permittivity and Born charges with their ground state (8 atoms, 169 k-points, 512-point k-mesh for the density and further k-points of its own for the field's response): 2.1 min on 16 vCPUs (Intel Xeon).", "pydefect, finite-size charge corrections, 10 runs: 2 to 3 s each on 4 vCPUs, summing to 24 s.", "Its runs, timed or not, include those on the perfect crystal, and the semilocal search for the defect's structures."]}}